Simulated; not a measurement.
{"formula": "Na2CuSbS3", "space_group": "P2_1/c", "property": "orbital make-up of the electronic states", "method": {"name": "r²SCAN, with Löwdin's projections of the states", "program": "our DFT code", "known_error": "In our tests on 61 crystals, our DFT code and VASP agreed within 0.05 eV on a centre and 1 point on a share nine times in ten, but another choice of orbitals often changes a share by 10 to 60% of itself, and typically moves a centre by 0.1 eV, or by 0.3 for an early metal's d and 0.7 for a metal's p."}, "notes": ["Our DFT code projects the states on free atoms' orbitals, made orthogonal by Löwdin's method, and our own script averages over energy, so counts and shares are approximate.", "A shell's centre is the mean energy of the middle 80% of its filled states, over all its element's atoms, and its marks are the means around their 10% and 90% points. Its count includes its share of the bonds, so a formally empty shell has one too.", "Energies are from the valence-band top, and states are counted down to −12 eV, or −17 for Sb 5s, Sb 5p and S 3p. A shell may have gaps between its marks, so its centre is a mean and needn't be a level. Weight in a distant band can pull a mark far out, and the centre too.", "The shares of the highest filled and the lowest empty state are means over any states that are degenerate with them. Those within 0.3 eV can differ, since a flatter band nearby can outweigh that state.", "The rest of the states lies in shells that aren't named, such as most elements' outer s, or in no orbital, as between the atoms. Most metals' empty p shells aren't projected on, so their neighbours' counts and shares take in part of that weight.", "These states are calculated without spin–orbit coupling, which would split Sb 5p.", "The remaining notes are on the crystal's structure and ground state.", "r²SCAN puts Cu's and Ag's filled d levels too high, so such a compound's gap is typically 0.6 to 1.1 eV too narrow, and can close."], "values": {"filled_shells": {"Cu 3d": {"electrons_per_atom": 9.7, "centre_eV": -1.72, "lower_mark_eV": -3.4, "upper_mark_eV": -0.5}, "Sb 5s": {"electrons_per_atom": 1.7, "centre_eV": -9.11, "lower_mark_eV": -13.9, "upper_mark_eV": -2.0}, "Sb 5p": {"electrons_per_atom": 2.6, "centre_eV": null, "lower_mark_eV": null, "upper_mark_eV": -1.3}, "S 3p": {"electrons_per_atom": 4.9, "centre_eV": -2.7, "lower_mark_eV": -5.1, "upper_mark_eV": -0.7}}, "shares_within_0.3_eV_of_the_valence_band_top_percent": {"S 3p": 46, "Cu 3d": 42, "Sb 5p": 5, "Sb 5s": 3, "the rest": 4}, "shares_within_0.3_eV_of_the_conduction_band_bottom_percent": {"Sb 5p": 38, "S 3p": 31, "Sb 5s": 9, "Cu 3d": 3, "the rest": 20}, "shares_of_the_highest_filled_state_percent": {"S 3p": 48, "Cu 3d": 32, "Sb 5p": 10, "Sb 5s": 6, "the rest": 4}, "shares_of_the_lowest_empty_state_percent": {"Sb 5p": 34, "S 3p": 32, "Sb 5s": 12, "Cu 3d": 2, "the rest": 21}}, "structure": {"cell": {"a": 5.852, "b": 16.945, "c": 7.035, "beta": 117.46}, "sites": [["Na", "4e", 0.0718, 0.1145, 0.1179], ["Na", "4e", 0.3446, 0.0392, 0.6926], ["Cu", "4e", 0.3934, 0.2154, 0.9064], ["Sb", "4e", 0.2442, 0.6731, 0.0184], ["S", "4e", 0.1591, 0.5557, 0.8048], ["S", "4e", 0.2078, 0.1979, 0.5476], ["S", "4e", 0.4169, 0.6125, 0.3719]], "relaxed_in": "r²SCAN", "starting_structure": "a calculated one from the Materials Project"}, "ground_state": {"method": "r²SCAN", "program": "our DFT code", "energy_above_hull_meV_per_atom": 0, "magnetic_order": "none"}, "notes_on_the_results": {"notes": ["Part of Sb 5p lies far down, among the s bands, which pull its lower mark down to −11.7 eV, and can pull its centre too, which comes out at −4.57 eV, so neither is given as a value."]}, "run_times": {"this_property": ["Our DFT code, r²SCAN single point with density of states (28 atoms, 60 k-points, 396-point k-mesh for the density of states): 2.0 min on 16 vCPUs (AMD EPYC)."]}}